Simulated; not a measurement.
{"formula": "Th(NO3)2(OH)2·2H2O", "space_group": "C2/c", "property": "point defect", "of": {"defect": "Th vacancy"}, "method": {"name": "r²SCAN+rVV10 supercell at one k-point, searched from several starting structures in PBEsol, corrected for its size, and set against HSE06's band edges", "program": "VASP 6.6.1, with our DFT code for the band edges and the permittivity, and pydefect 0.10.1 for the correction"}, "notes": ["Charges from +4 to −4 were calculated, in a supercell of 114 atoms whose images lie 9.2 Å apart. There, at one mean-value k-point, away from Γ, VASP relaxed 61 defect structures with PBEsol, and then, with r²SCAN+rVV10, the best at each charge that the defect held. A relaxation stops, often at its first step in the second functional, once it is predicted to gain under 4 meV more in the first or 8 meV in the second, and that gain is counted. One that runs out of steps may have up to 50 meV left. The size correction (after Kumagai and Oba) uses a static permittivity of 6.5 to 8.8 by axis.", "Only the nearest neighbours are listed, so longer bonds may be left out.", "The remaining notes are on the crystal's structure and ground state.", "The gap in r²SCAN+rVV10 is typically 20 to 30% too narrow, by our tests."], "values": {"stable_charges": null, "transition_levels": null, "formation_energy_with_fermi_level_at_valence_band_top_eV": null, "formation_energy_with_fermi_level_in_mid_gap_eV": null}, "structure": {"cell": {"a": 13.935, "b": 9.021, "c": 5.808, "beta": 102.33}, "sites": [["Th", "4e", 0, 0.1494, 0.25], ["N", "8f", 0.1689, 0.3697, 0.159], ["H", "8f", 0.0799, 0.3903, 0.6239], ["H", "8f", 0.1496, 0.0636, 0.9675], ["H", "8f", 0.1642, 0.274, 0.6594], ["O", "8f", 0.0784, 0.4013, 0.1364], ["O", "8f", 0.0862, 0.032, 0.9929], ["O", "8f", 0.0927, 0.2839, 0.6224], ["O", "8f", 0.1973, 0.247, 0.2516], ["O", "8f", 0.2245, 0.4569, 0.0914]], "relaxed_in": "r²SCAN+rVV10", "starting_structure": "a measured one from the Crystallography Open Database"}, "ground_state": {"method": "r²SCAN+rVV10", "program": "our DFT code", "energy_above_hull_meV_per_atom": 0, "magnetic_order": "none"}, "notes_on_the_results": {"notes": ["The band edges are HSE06's, by our DFT code, 5.5 eV apart. Aligned by the mean electrostatic potential, HSE06's valence-band top lies 0.84 eV below r²SCAN+rVV10's, and its conduction-band bottom 0.61 eV above r²SCAN+rVV10's, whose gap is 4.09 eV with the supercell's settings. These values leave out spin–orbit coupling, which hardly changes the ground state's gap. Unless it is said below, a deep level stays put while those edges move, so its depth changes by that edge's shift.", "The defect's levels aren't settled, since at a charge of +3, +1, 0, −1, −2, −3 and −4 a run didn't finish or didn't settle.", "The study goes on without counting those runs of the defect, so none of the numbers below is settled. That leaves no calculated state at a charge of +3, +1 and −1, though one there may be stable. It may lie far lower, so any formation energy below may be far too high, and any charge beyond those that were calculated is a guess. The perfect crystal itself may gain by the distortion that one of the defect's states sets off. As the Fermi level rises through the gap, the defect's charge goes from +2 to 0, then −2, then −4. (+2/0) isn't settled: at a charge of +1, a state that holds its electron may be missing. Whatever that state's energy, the charges +2 and 0 cross 1.09 eV above the valence-band top and 4.44 eV below the conduction-band bottom. The charge of 0 may not be stable at all, since the state at a charge of +1 may lie lower. (0/−2) isn't settled: at a charge of −1, a state that holds its hole may be missing. Whatever that state's energy, the charges 0 and −2 cross 2.35 eV above the valence-band top and 3.18 eV below the conduction-band bottom. The charge of 0 may not be stable at all, since the state at a charge of −1 may lie lower. (−2/−4) lies 4.42 eV above the valence-band top and 1.12 eV below the conduction-band bottom. It takes more than one electron at once (negative U), and there the charge −3 lies 0.21 eV higher with its hole self-trapped (and its self-interaction taken out).", "At a charge of −4, one H atom nearby moves 1.2 Å towards the site, and then has 1 O at 0.97 Å, while 6 other H atoms move 0.6 to 1.1 Å. At a charge of −2, one H atom nearby moves 2.3 Å, and then has 1 O at 1.03 Å, while one other H atom moves 1.7 Å towards the site, and two O have formed a bond of 1.47 Å. At a charge of 0, one H atom nearby moves 2.6 Å, and then has 2 O at 1.13 to 1.31 Å, while one other H atom moves 2.0 Å towards the site, and 4 atoms have between them formed 2 O–O bonds of 1.47 Å. At a charge of +2, one O atom nearby moves 3.0 Å, into the empty site, and then has 2 O at 1.30 to 1.33 Å.", "Formation energy, not settled: 3.32 eV with the Fermi level in mid-gap (1.97 eV at the valence-band top and −4.44 eV at the conduction-band bottom), with a chemical potential, counted from the element at 0 K, of −12.49 eV for Th, in equilibrium with N₂ gas at 1000 K and 1 bar, solid H₂O from the Materials Project and solid ThO₂ from the Materials Project. By these energies the crystal can't form from H₂, N₂ and O₂ at 1000 K and 1 bar (−0.71 eV for H, −1.03 eV for N and −1.10 eV for O), so the growth that needs the least of those gases is taken, whether or not it is the best. Where the energy is below zero, the defect would form until it had moved the Fermi level.", "At a charge of −3 the defect can capture an electron from the conduction-band bottom, which frees 1.33 eV. Its luminescence isn't settled, since its levels aren't, so these numbers are only for information. The atoms then move, by 3.4 amu^½ Å in mass-weighted distance, and give 1.66 eV to phonons, which is more than that, so it gives off no light. Of that relaxation, 0.48 eV is the correction for the cell's size, mostly for the ions' polarisation beyond it. The motion and its forces are only those within the cell. By the forces that set off that motion, the phonons' mean energy is 99 meV, and so the Huang–Rhys factor is 17. The two states' parabolas cross 0.02 eV up, which is the classical barrier to capture without light. Any error in HSE06's gap passes into these energies. This capture is at the level (−3/−4), 4.20 eV above the valence-band top and 1.33 eV below the conduction-band bottom. That isn't among the levels above, since the state at a charge of −3 misses being stable by 0.21 eV where it comes nearest. In that state the hole traps itself. 80% of its orbital is on one O, with 9% on another O nearby. The first O's bond to H, of 0.98 Å, lengthens by 0.06 Å, and its bond to Th, of 2.10 Å, lengthens by 0.27 Å. The O moves 0.24 Å relative to those neighbours.", "At a charge of +4, +3, +2, +1, 0, −1, −2, −3 and −4 at least one starting structure didn't settle, or rearranged the whole cell, and is left out. At a charge of −2 or above, the vacancy's holes can bond the anions around it in many ways. So further starting structures brought those anions together, or moved one towards the empty site. The most promising new structures, if any, were also relaxed in r²SCAN+rVV10, and count where it finds them clearly lower. A still lower one isn't ruled out. Not every starting structure settled in the search for a distortion that traps a hole at a charge of −4, so a lower state at a charge of −3 may have been missed.", "These further numbers aren't settled. With a calculated band mass of 5.8 free-electron masses, a hydrogen-like model would bind the electron at a charge of +1 by roughly 5.9 eV, though it doesn't hold for so tight an orbit. With a calculated band mass of 11 free-electron masses, a hydrogen-like model would bind the hole at a charge of −1 by roughly 12 eV, though it doesn't hold for so tight an orbit."], "on_the_method": {"known_error": "This sort of defect wasn't checked systematically, but donors' levels deeper than 0.1 eV were 0.4 eV from measured ones on average, and anion vacancies' 0.6 eV; formation energies were 0.5 eV off for Schottky and Frenkel pairs, nearly all in halides, and a like calculation of neutral oxygen vacancies was 0.8 eV off."}}, "run_times": {"this_property": ["Our DFT code, r²SCAN single point (38 atoms, 32 k-points): 16 s on 4 vCPUs (AMD EPYC).", "Our DFT code, r²SCAN single point (38 atoms, 112 k-points): 15 s on 16 vCPUs (AMD EPYC).", "Our DFT code, r²SCAN single point with band energies, 3 runs (38 atoms, 32 k-points): from 8 s (bands at 15 k-points) to 16 s (bands at 78 k-points) on 16 vCPUs (AMD EPYC), summing to 38 s.", "Our DFT code, HSE06 single point with band energies (38 atoms, 18 k-points, bands at 3 k-points): 1.8 min on 16 vCPUs (Intel Xeon).", "Our DFT code, r²SCAN single point with band energies (38 atoms, 60 k-points, bands at 4 k-points): 6 s on 16 vCPUs (AMD EPYC).", "Our DFT code, r²SCAN DFPT Γ-point phonons, permittivity and Born charges with their ground state (38 atoms, 32 k-points, further k-points of its own for the field's response): 57 s on 16 vCPUs (AMD EPYC).", "pydefect, finite-size charge corrections, 42 runs: 2 to 5 s each on 4 vCPUs, summing to 1.9 min.", "Its runs, timed or not, include those on the perfect crystal, and any on an element, but not those behind its hull of competing phases."]}}